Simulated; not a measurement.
{"formula": "LaAsO4", "space_group": "I4_1/amd", "property": "effective masses", "method": {"name": "r²SCAN without spin–orbit coupling or phonons, as the bare bands' conductivity masses, averaged over each edge's carriers at 300 K", "program": "The DFT code and BoltzTraP2 26.3.1", "known_error": "In our tests against HSE06 with spin–orbit coupling, r²SCAN's mean masses were 8% off for the electrons of 12 semiconductors and 13% off for the holes of nine, which were mostly too light."}, "notes": ["A carrier's mass is the harmonic mean over directions.", "The distance to the next band is the least at one k-point, among the states within 0.1 eV of the edge.", "Coordinates of k are in the reciprocal axes of the conventional cell.", "The remaining notes are on the crystal's structure and ground state.", "The gap in r²SCAN is typically 20 to 30% too narrow, by our tests."], "caution": "The crystal's structure or ground state is in some doubt; see the notes after the results.", "values": {"electron_mass_mₑ": 0.63, "electron_masses_by_direction_mₑ": {"in the ab plane": 0.68, "along c": 0.54}, "electron_density_of_states_mass_mₑ": 0.61, "effective_density_of_conduction_states_at_300_K_per_cm3": 1.2e+19, "conduction_bottom_at": "Γ", "distance_to_the_next_conduction_band_eV": 0.96, "hole_mass_mₑ": 2.5, "hole_masses_by_direction_mₑ": {"in the ab plane": 2.0, "along c": 5.0}, "hole_density_of_states_mass_mₑ": 11, "effective_density_of_valence_states_at_300_K_per_cm3": 8.7e+20, "valence_top_at": "zone-boundary point k = (0.5, 0, 0.5)", "distance_to_the_next_valence_band_eV": 0.0}, "structure": {"origin_choice": 2, "cell": {"a": 7.401, "c": 6.568}, "sites": [["La", "4a", 0, 0.75, 0.125], ["As", "4b", 0, 0.25, 0.375], ["O", "16h", 0, 0.0731, 0.2118]], "relaxed_in": "r²SCAN", "starting_structure": "a calculated one from the Alexandria database"}, "ground_state": {"method": "r²SCAN", "program": "dft", "energy_above_hull_meV_per_atom": 15, "magnetic_order": "none"}, "notes_on_the_results": {"notes": ["The remaining notes are on the crystal's structure and ground state.", "The crystal lies 15 meV per atom above another structure of this formula, one from the Materials Project in space group P2_1/c."]}, "run_times": {"this_property": ["r²SCAN single point with band energies, 2 runs (12 atoms, 45 k-points): 10 s (bands at 40 k-points) and 14 s (bands at 76 k-points) on 4 vCPUs (AMD EPYC).", "r²SCAN single point with band energies, 4 runs (12 atoms, 45 k-points): from 11 s to 14 s (both of those: bands at 320 k-points) on 16 vCPUs (AMD EPYC), summing to 49 s.", "BoltzTraP2, band interpolation and Boltzmann transport (12 atoms, 8 bands, 566 irreducible k-points): 21 s on 4 vCPUs (AMD EPYC).", "Together these used 16 vCPU-minutes."]}}